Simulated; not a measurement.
{"formula": "Sr2MnNbO6", "space_group": "Pnma", "property": "magnetic ground state among collinear orders", "method": {"name": "r²SCAN+U (U = 1.7 eV on Mn)", "program": "dft", "known_error": "On oxides and halides with a U in our tests, it told rightly whether a magnet has a net moment or is an antiferromagnet in 158 of 184, missed measured ordered moments by 0.3 μB on average, and gave an order to 10 of 11 that really have none. Its competing phases and elements may have used any of our builds. Put on one zero, their energies agreed within 0.13 meV per atom in nine of ten, but about one magnetic run in fifty ended in another state."}, "notes": ["The moments are spins alone, and a site's is that within a sphere whose radius is about 0.4 of its atom's shortest bond.", "A label such as O3 counts that element's sites, in the structure's order.", "In our tests on oxides, the gap in r²SCAN with a U missed measured ones by 0.5 eV on average, and was about as often too wide as too narrow."], "caution": "Some of these results are doubtful; see the notes after them.", "structure": {"cell": {"a": 11.313, "b": 7.827, "c": 5.689}, "sites": [["Sr", "8d", 0.1256, 0.0005, 0.2412], ["Mn", "4c", 0.3751, 0.25, 0.2424], ["Nb", "4c", 0.1252, 0.25, 0.7334], ["O", "4c", 0.0056, 0.25, 0.471], ["O", "4c", 0.2471, 0.25, 0.465], ["O", "4c", 0.253, 0.25, 0.9538], ["O", "4c", 0.5016, 0.25, 0.5348], ["O", "8d", 0.1256, 0.5031, 0.7329]], "relaxed_in": "r²SCAN+U (U = 1.7 eV on Mn)", "starting_structure": "a calculated one from the Materials Project"}, "values": {"magnetic_order": "antiferromagnetic", "kind_of_order_is_decided_in_this_method": true, "net_moment_μB_per_formula_unit": 0.0, "site_moments_μB": {"Mn": [3.29, -3.29], "O3": [0.04, -0.04], "O4": [0.04, -0.04]}, "list_of_orders": [{"order": "the ground state's order (spins opposed in all of the Mn–Mn pairs at 5.56 Å, all at 5.61 Å, half at 5.65 Å and none at 5.69 Å)", "energy_meV_per_magnetic_atom": -10.7}, {"order": "spins opposed in half of the Mn–Mn pairs at 5.56 Å, half at 5.61 Å, 3/4 at 5.65 Å and all at 5.69 Å", "energy_meV_per_magnetic_atom": -7.2}, {"order": "spins opposed in half of the Mn–Mn pairs at 5.56 Å, half at 5.61 Å, 1/4 at 5.65 Å and none at 5.69 Å", "energy_meV_per_magnetic_atom": -3.3}, {"order": "spins opposed in all of the Mn–Mn pairs at 5.56 Å, half at 5.61 Å, 1/4 at 5.65 Å and all at 5.69 Å", "energy_meV_per_magnetic_atom": -2.7}, {"order": "parallel spins", "energy_meV_per_magnetic_atom": 0}]}, "ground_state": {"method": "r²SCAN+U", "program": "dft", "energy_above_hull_meV_per_atom": 0}, "notes_on_the_results": {"notes": ["By their coarse meshes of k-points, the list's energies can be several meV off.", "Spins are opposed in all of the Mn–Mn pairs at 5.56 Å and in all at 5.61 Å. The spins form alternating (010) layers, 3.9 Å apart.", "This is the lowest state found from 12 collinear starts. The list's distances and energies, per Mn, are from rougher runs with fewer k-points, on the structure relaxed from parallel spins. With the full k-points, and relaxed only where that promised a gain, this state lies 10.4 meV per Mn below parallel spins. Relaxing this order promised next to no gain, so its structure is the one to which the parallel start relaxed. The list leaves out further states, from −1.2 up.", "The electrons with a U may settle in several states, and this is the lowest that a search found in this cell."]}}